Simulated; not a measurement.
{"formula": "KNpGeO5", "space_group": "C2/c", "property": "magnetic ground state among collinear orders", "method": {"name": "r²SCAN", "program": "dft", "known_error": "On compounds of Ce, Yb and the actinides in our tests, it told rightly whether a magnet has a net moment or is an antiferromagnet in 29 of 41, and gave moments to 30 of 43 that have no magnetic order."}, "notes": ["The moments are spins alone, and a site's is that within a sphere whose radius is about 0.4 of its atom's shortest bond.", "The values with spin–orbit coupling rest on a further run, with no atom moved and the spins started along c. All the others leave it out. A small change in an actinide's spin doesn't show that the coupling matters little.", "A partly filled 5f shell has several states in r²SCAN, and a calculation can end in one that is up to 0.1 eV per atom above the lowest, with another gap and another ranking of the magnetic orders.", "The moments on neptunium are the spins alone, without the orbital moment, which opposes the spin and is usually as large or larger. The real moments on neptunium, and their order, may be quite different, or they may vanish.", "r²SCAN puts the filled 5f levels of neptunium too high and the empty ones too low, so the real gap may be much wider than r²SCAN's, as it was by 1.5 to 2 eV in our tests of three dioxides.", "With spin–orbit coupling a gap in r²SCAN is usually too narrow, so it needn't be nearer the real one than the gap without."], "caution": "Some of these results are doubtful; see the notes after them.", "values": {"magnetic_order": "antiferromagnetic", "kind_of_order_is_decided_in_this_method": true, "net_moment_μB_per_formula_unit": 0.0, "site_moments_μB": {"Np": [1.8, -1.8]}, "with_spin_orbit": {"sizes_of_spin_moments_μB": {"Np": 1.67}}, "without_it_on_the_same_k_points": {"sizes_of_spin_moments_μB": {"Np": 1.8}}, "list_of_orders": [{"order": "the ground state's order (spins opposed in all of the Np–Np pairs at 3.94 Å and half at 6.05 Å)", "energy_meV_per_magnetic_atom": -9.8}, {"order": "spins opposed in all of the Np–Np pairs at 3.94 Å and none at 6.05 Å", "energy_meV_per_magnetic_atom": -9.5}, {"order": "spins opposed in all of the Np–Np pairs at 3.94 Å and all at 6.05 Å", "energy_meV_per_magnetic_atom": -8.8}, {"order": "spins opposed in half of the Np–Np pairs at 3.94 Å and none at 6.05 Å", "energy_meV_per_magnetic_atom": -4.1}, {"order": "parallel spins", "energy_meV_per_magnetic_atom": 0}]}, "structure": {"cell": {"a": 7.261, "b": 9.679, "c": 7.873, "beta": 114.79}, "sites": [["K", "4e", 0, 0.334, 0.25], ["Np", "4a", 0, 0, 0], ["Ge", "4e", 0, 0.6873, 0.25], ["O", "4e", 0, 0.0655, 0.25], ["O", "8f", 0.0897, 0.2088, 0.6172], ["O", "8f", 0.1927, 0.4245, 0.899]], "relaxed_in": "r²SCAN", "starting_structure": "a calculated one from the Alexandria database"}, "ground_state": {"method": "r²SCAN", "program": "dft", "energy_above_hull_meV_per_atom": 46}, "notes_on_the_results": {"notes": ["By their coarse meshes of k-points, the list's energies can be several meV off.", "Spins are opposed in all of the Np–Np pairs at 3.94 Å. The spins form alternating (1 1 −2) layers, 3.6 Å apart. The pairs that O bridges at over 140° are Np–O–Np at 3.94 Å (144°), all opposed.", "This is the lowest state found from nine collinear starts. The list's distances and energies, per Np, are from rougher runs with fewer k-points, on the structure relaxed from parallel spins. With the full k-points, and relaxed only where that promised a gain, this state lies 9.9 meV per Np below parallel spins. Relaxing this order promised next to no gain, so its structure is the one to which the parallel start relaxed. The list leaves out further states, from −2.9 up.", "The ground state's band edges weren't searched for again with spin–orbit coupling, so its gap with that may be too wide."]}}